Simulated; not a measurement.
{"formula": "La6AuTe5", "space_group": "C2/m", "property": "relaxed structure and formation energy", "method": {"name": "r²SCAN+rVV10", "program": "dft"}, "notes": ["A learned potential took the relaxation's first steps, and DFT finished it. No distortion of lower symmetry was looked for, except any that an order of spins or orbitals brings, so the crystal may be unstable against one.", "The values with spin–orbit coupling rest on a further run, with no atom moved. All the others leave it out.", "The hull is built from a list of measured and predicted phases of these elements, in the same method. Most of those were relaxed by a learned potential and then loosely by DFT, which in a few left the potential's cell as it was.", "In our tests the cohesive energies of 22 transition metals missed by 0.4 eV per atom on average, and a compound carries its elements' errors in proportion.", "The states at the Fermi level are averaged over about 0.1 eV.", "A label such as La1 counts that element's sites, in the structure's order.", "The formation energy is relative to double hcp La, fcc Au and trigonal Te.", "Our list of phases has no other structure of this formula, so none was compared."], "structure": {"cell": {"a": 7.9, "b": 13.637, "c": 7.866, "beta": 109.63}, "sites": [["La", "4i", 0.2375, 0, 0.753], ["La", "8j", 0.2382, 0.1597, 0.2385], ["Au", "2a", 0, 0, 0], ["Te", "2d", 0, 0.5, 0.5], ["Te", "4g", 0, 0.3354, 0], ["Te", "4h", 0, 0.1749, 0.5]], "relaxed_in": "r²SCAN+rVV10", "before_relaxation": {"source": "a calculated one from the Alexandria database", "space_group": "C2/m", "cell": {"a": 7.909, "b": 13.665, "c": 7.894, "beta": 109.58}, "sites": [["La", "4i", 0.2406, 0, 0.752], ["La", "8j", 0.2413, 0.1618, 0.2414], ["Au", "2a", 0, 0, 0], ["Te", "2d", 0, 0.5, 0.5], ["Te", "4g", 0, 0.3352, 0], ["Te", "4h", 0, 0.1733, 0.5]]}}, "values": {"formation_energy_eV_per_atom": -1.681, "energy_above_hull_meV_per_atom": 0, "cohesive_energy_eV_per_atom": 5.16, "band_gap_eV": 0.0, "states_at_fermi_level_per_eV_per_atom": 0.52, "unenhanced_sommerfeld_coefficient_mJ_per_K2_per_mol_of_atoms": 1.23, "density_g_per_cm3": 6.94, "volume_Å3_per_atom": 33.25, "magnetic_order": "none", "formation_energy_with_spin_orbit_eV_per_atom": -1.686, "band_gap_with_spin_orbit_eV": 0.0, "states_at_fermi_level_with_spin_orbit_per_eV_per_atom": 0.44, "dimensions_of_bonding": 3, "is_polar": false, "nearest_neighbours_Å": {"La–Au": 3.07, "La–Te": 3.22}, "neighbours": {"La1": "1 Au at 3.12 Å and 5 Te (2 at 3.23, 2 at 3.26 and 1 at 3.32 Å)", "La2": "1 Au at 3.07 Å and 5 Te (1 at 3.22, 3 at 3.23 and 1 at 3.28 Å)", "Au": "6 La (4 at 3.07 and 2 at 3.12 Å) [octahedron]", "Te1": "6 La (4 at 3.22 and 2 at 3.32 Å)", "Te2": "6 La at 3.23 Å", "Te3": "6 La (2 at 3.23, 2 at 3.26 and 2 at 3.28 Å)"}, "lowest_mixture_of_other_formulas": [{"formula": "LaTe", "space_group": "Fm-3m", "share_of_atoms": 0.833, "formation_energy_eV_per_atom": -1.842, "structure_is_from": "the Materials Project"}, {"formula": "LaAu", "space_group": "Cmcm", "share_of_atoms": 0.167, "formation_energy_eV_per_atom": -0.87, "structure_is_from": "the Materials Project"}], "energy_above_that_mixture_meV_per_atom": -1}, "notes_on_the_results": {"notes": ["Through its 5 Te, each La shares edges with 8 La, and corners with 9 La (La–Te–La 84 to 180°). That count leaves out Au.", "The relaxed crystal is itself among the listed phases, one from Alexandria.", "No lower state came from starting with parallel or opposed spins."], "on_the_method": {"known_error": "On compounds with a large volume per atom in our tests, it missed measured formation enthalpies by 0.06 eV per atom and volumes by 1.7% on average. Its competing phases and elements may have used any of our builds. Put on one zero, their energies agreed within 0.13 meV per atom in nine of ten, but about one magnetic run in fifty ended in another state."}}, "run_times": {"relaxation_and_ground_state": ["The learned potential PET-MAD, first guess at the structure, which DFT may not use (12 atoms): 11 s on 4 vCPUs (AMD EPYC).", "r²SCAN+rVV10 single point (12 atoms, 3×3×3 k-mesh, spin-polarised): 36 s on 4 vCPUs (AMD EPYC).", "r²SCAN+rVV10 single point, 11 runs: from 8 s (12 atoms, 96 k-points, light settings) to 79 s (12 atoms, 100 k-points, spin-polarised, light settings) on 16 vCPUs (AMD EPYC), summing to 4.4 min.", "r²SCAN+rVV10 relaxation (12 atoms, 96 k-points, 5 steps): 22 s on 16 vCPUs (AMD EPYC).", "r²SCAN+rVV10 single point with band energies (12 atoms, 5×5×5 k-mesh, bands at 185 k-points): 30 s on 16 vCPUs (AMD EPYC).", "r²SCAN+rVV10 single point with density of states (12 atoms, 60 k-points, 480-point k-mesh for the density of states): 26 s on 16 vCPUs (AMD EPYC).", "r²SCAN+rVV10+SOC single point with density of states (12 atoms, 60 k-points, 480-point k-mesh for the density of states): 93 s on 16 vCPUs (AMD EPYC).", "Together these used 2.0 vCPU-hours."]}}